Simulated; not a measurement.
{"formula": "MnS", "space_group": "Fm-3m", "property": "relaxed structure and ground state", "method": {"name": "r²SCAN0", "program": "dft", "in_general": "The crystal is relaxed with density functional theory in a plane-wave PAW code, using r²SCAN0, a hybrid of r²SCAN with a quarter of exact exchange, with spin. DFT starts from a learned potential's guess (PET-MAD or PET-OMat) where that lies near the starting structure, and from the starting structure too where the guess goes far. A few collinear magnetic orders are tried wherever a moment survives, and the relaxation keeps the starting symmetry unless such an order lowers it. All this is at 0 K, for perfectly ordered crystals, without zero-point energy, spin–orbit coupling, a Hubbard U or long-range dispersion forces. Here r²SCAN relaxes each crystal first and searches its magnetic orders. r²SCAN0 then relaxes it again on a coarser k-mesh, and its energy is corrected to the usual mesh by the change that r²SCAN shows between the two. In HSE06, where we tested it, that leaves an error of about 2 meV per atom in an insulator, and up to 20 in a metal. Where both functionals give a crystal no moments and a gap of over 0.15 eV, and r²SCAN shows that the coarser mesh displaces its structure, that is corrected in the same way."}, "structure": {"cell": {"a": 5.218}, "sites": [["Mn", "4a", 0, 0, 0], ["S", "4b", 0.5, 0.5, 0.5]], "relaxed_in": "r²SCAN0", "starting_structure": "a measured one from the Crystallography Open Database", "before_relaxation": {"space_group": "Fm-3m", "cell": {"a": 5.224}, "sites": [["Mn", "4a", 0, 0, 0], ["S", "4b", 0.5, 0.5, 0.5]]}}, "values": {"volume_Å3_per_atom": 17.76, "density_g_per_cm3": 4.07, "formation_energy_eV_per_atom": -1.357, "band_gap_eV": 4.22, "least_direct_gap_eV": 4.82, "magnetic_order": "antiferromagnetic", "net_spin_moment_μB_per_formula_unit": 0.0, "largest_atomic_spin_moment_μB": 4.49}, "measured": ["Measured at an unlisted temperature: a = 5.224 Å (Wyckoff, Crystal Structures, volume 1, 1963; COD 9008675). The relaxed volume is 0.3% smaller."], "notes_on_the_results": {"notes": ["Relaxed MnS: space group Fm-3m, 2 atoms in the primitive cell, 17.76 Å³ per atom, 4.07 g/cm³", "Neighbours: Mn has 6 S at 2.61 Å [MnS₆ octahedron]. S has 6 Mn at 2.61 Å. The shortest Mn–Mn distance is 3.69 Å.", "DFT ends in this structure both from the starting structure and from a learned potential's guess.", "Formation energy: −1.357 eV per atom, from antiferromagnetic δ-Mn (space group Im-3m, not its usual form) and orthorhombic S₈ (space group Fddd).", "Magnetism: antiferromagnetic, with no net moment. Spins are opposed in half of the Mn–Mn pairs at 3.69 Å and in all at 5.22 Å. The spins form alternating (111) layers, 3.0 Å apart. The pairs that S bridges at over 140° are Mn–S–Mn at 5.22 Å (180°), all opposed. The moments within atomic spheres, whose radii are about 0.4 of each atom's shortest bond and so grow with it, are Mn ±4.49 μB. r²SCAN searched the magnetic orders from five collinear starts, and its best with opposed spins was then relaxed in r²SCAN0, as were parallel spins. In r²SCAN0 it lies 52 meV per Mn below them. In r²SCAN itself, the best order with opposed spins lies 116 meV per Mn below parallel spins.", "This order strains the crystal by up to 0.3%, which is averaged out in the structure above.", "r²SCAN had relaxed the crystal to 17.26 Å³ per atom.", "Band gap (r²SCAN0): 4.22 eV, indirect. The least direct gap is 4.82 eV. That is in the zone of the magnetic cell, which is twice as large as the crystal's primitive cell and folds its bands. On this structure r²SCAN's gap is 1.80 eV, and its least direct gap is 2.25 eV."]}, "run_times": {"this_calculation": ["r²SCAN single point, 14 runs (spin-polarised): from 1 s (2 atoms, 6×6×6 k-mesh) to 22 s (4 atoms, 864 k-points, light settings) on 4 vCPUs, summing to 2.1 min.", "r²SCAN relaxation, 4 runs (spin-polarised): from 4 s (2 atoms, 1,024 k-points, 2 steps) to 37 s (4 atoms, 108 k-points, 5 steps) on 4 vCPUs (Intel Xeon), summing to 68 s.", "r²SCAN0 single point, 4 runs (spin-polarised): from 5 s (2 atoms, 128 k-points) to 10 s (4 atoms, 64 k-points) on 16 vCPUs, summing to 32 s.", "PBEsol+U single point, 2 runs (spin-polarised): 1 s (4 atoms, 32 k-points) and 1 s (2 atoms, 4×4×4 k-mesh) on 4 vCPUs (AMD EPYC).", "r²SCAN0 relaxation, 2 runs (spin-polarised): 11 s (2 atoms, 128 k-points, 3 steps) and 39 s (4 atoms, 64 k-points, 4 steps) on 16 vCPUs (AMD EPYC).", "r²SCAN single point with band energies, 2 runs (4 atoms, 500 k-points, spin-polarised): 6 s (bands at 8 k-points) and 8 s (bands at 99 k-points) on 4 vCPUs (AMD EPYC).", "r²SCAN0 single point with band energies (4 atoms, 108 k-points, bands at 3 k-points, spin-polarised): 15 s on 16 vCPUs (AMD EPYC).", "Together these used 40 vCPU-minutes."]}}